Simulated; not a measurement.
{"formula": "Cr3RhS6", "space_group": "R-3", "property": "band gap", "method": {"name": "HSE06, without phonons or spin–orbit coupling", "program": "dft", "known_error": "In our tests on 44 magnetic insulators of 3d metals, HSE06 missed the measured gap, mostly an edge of absorption, by 0.7 eV on average, and was usually too wide."}, "notes": ["HSE06 can open a false gap in a magnetic chalcogenide, pnictide or intermetallic compound of V, Cr, Fe, Co or Ni that is really a metal, or make a real gap far too wide: in one of our tests three times the measured one.", "The remaining notes are on the crystal's structure and ground state.", "r²SCAN can choose the wrong magnetic order, or give one to a crystal that really has none."], "values": {"band_gap_eV": 1.18, "gap_type": "direct", "valence_top_at": "Γ", "conduction_bottom_at": "Γ", "least_direct_gap_eV": 1.18}, "structure": {"cell": {"a": 5.936, "c": 16.8}, "sites": [["Cr", "3a", 0, 0, 0], ["Cr", "6c", 0, 0, 0.3223], ["Rh", "3b", 0, 0, 0.5], ["S", "18f", 0.0111, 0.3531, 0.2537]], "relaxed_in": "r²SCAN", "starting_structure": "a calculated one from the Alexandria database"}, "ground_state": {"method": "r²SCAN", "program": "dft", "energy_above_hull_meV_per_atom": 30, "band_gap_eV": 0.5, "magnetic_order": "ferrimagnetic"}, "notes_on_the_results": {"notes": ["Both edges belong to the majority spin."]}, "run_times": {"this_property": ["HSE06 single point with band energies (10 atoms, 50 k-points, bands at 5 k-points, spin-polarised): 28 s on 16 vCPUs (AMD EPYC)."]}}